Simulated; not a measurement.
{"formula": "CsPuO2(CO3)", "space_group": "P6_3/mmc", "property": "Bader charges", "method": {"name": "r²SCAN+U (U = 1 eV on Pu), with Bader's analysis of the density", "program": "our DFT code", "known_error": "In our tests on over 100 crystals, our DFT code's and VASP's mean charges of an element differed by 0.01 e in the median, and by about 0.3 e at most, in perchlorates, where our DFT code's match a calculation with all the electrons."}, "notes": ["Sites are numbered by element in the order of the structure's list, and are given only where an element's atoms differ by 0.05 e or more.", "A Bader charge is not an oxidation state: in a salt it's usually smaller, and in an alloy it also counts how the atoms share the space.", "Our own script averages the atoms' charges, and gives any maximum of the density on a bond between two like atoms of a non-metal or metalloid to those atoms.", "The values leave out spin–orbit coupling.", "The remaining notes are on the crystal's structure and ground state.", "With spin–orbit coupling a gap in r²SCAN+U is usually too narrow, so it needn't be nearer the real one than the gap without.", "r²SCAN+U can choose the wrong magnetic order, or give one to a crystal that really has none."], "caution": "The crystal's structure or ground state is in some doubt; see the notes after the results.", "values": {"mean_charges_e": {"Cs": 0.91, "Pu": 2.53, "C": 2.35, "O": -1.16}, "charges_of_unlike_sites_e": {"O1": -0.96, "O2": -1.29}, "mean_basin_volumes_Å3": {"Cs": 35.2, "Pu": 15.5, "C": 3.5, "O": 16.1}}, "structure": {"cell": {"a": 5.12, "c": 11.977}, "sites": [["Cs", "2a", 0, 0, 0], ["Pu", "2c", "1/3", "2/3", 0.25], ["C", "2d", "1/3", "2/3", 0.75], ["O", "4f", "1/3", "2/3", 0.0995], ["O", "6h", 0.8115, 0.623, 0.25]], "relaxed_in": "r²SCAN+U (U = 1 eV on Pu)", "starting_structure": "a calculated one, made by putting other elements into a structure from the Materials Project or the Crystallography Open Database and relaxing it with the learned potential PET-OMat"}, "ground_state": {"method": "r²SCAN+U", "program": "our DFT code", "energy_above_hull_meV_per_atom": 0, "magnetic_order": "antiferromagnetic"}, "notes_on_the_results": {"notes": ["The remaining notes are on the crystal's structure and ground state.", "The ground state's moments on plutonium are the spins alone, without the orbital moments that spin–orbit coupling brings. The real moments on plutonium, and their order, may be quite different, or they may vanish."]}, "run_times": {"this_property": ["Our DFT code, r²SCAN+U single point with Bader charges (32 atoms, 128 k-points, spin-polarised): 88 s on 16 vCPUs (Intel Xeon)."]}}